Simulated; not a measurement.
{"series": "The residual resistivity of Cu (fcc) with Mg on sites of Cu", "what_changes": "their number", "about": "These values are gathered from the members' own records, and the series may have further members that aren't given here. A pair of members is compared in the methods that have both. The methods disagree on it if two put it in opposite orders, each by more than any stated margin, and it's otherwise too close to tell if one is within that margin. Signs are counted likewise. A percentage is null where the mean size is within the margin. Agreement between methods doesn't show that they're right.", "quantities": [{"quantity": "the residual resistivity, in µΩ·cm", "methods_and_checks": ["The Kubo–Greenwood formula on plane-wave DFT in VASP, with our own extrapolation from an added scattering rate η to none, in three random supercells of about 200 sites, with their atoms at rest after relaxations by a learned potential and then PBEsol. The cells' scatter leaves a value unsure by several per cent or more, in all the methods alike, so close members' order is unsure. We didn't calculate whether a crystal would hold so much disorder. We compared about 680 of our results with about 3 defects for each 100 sites, in PBEsol, with the dilute limit by another method and program, which they needn't match exactly. In hosts with ample carriers, about 530 defects with no spin gave a median of 0.99 times that limit, with four fifths between 0.78 and 1.22 times, and all between 0.3 and 2.5. Another 70 weak scatterers, whose limit is under 5 µΩ·cm, gave 0.8 to 2.3 times, and 34 that were run with spin 0.2 to 1.9. In semimetals and other hosts with few carriers, 46 gave 0.1 to 3.3 times. That leaves out the cases that we call unresolved and ten whose guests lay in another place, and no larger amount was compared. The functionals share these errors, so their spread is no bound on them. This method narrowly passed its lab check on crystals. r²SCAN (or PBEsol, for three with moments) was off by a factor of 1.32 on average, where our limit for passing is 1.35, against the measured residual resistivities of 21 crystals with 2 to 26% of vacancies or solutes. It gave 0.6 to 1.3 times the measured value, but 3.5 times for one nitride whose perfect crystal is unstable. It put in the right order all ten pairs that differ only in amount, and whose measured values differ by over 20%. None had interstitials or exchanged atoms, and none was of NiAl, TiN, Ru, Mo, Rh or Ir."], "members": [{"member": "5.8 for each 100 of all its sites", "r²SCAN": 3.4, "PBEsol": 3.4, "LDA": 3.3}, {"member": "12.0 for each 100 of all its sites", "r²SCAN": 6.5, "PBEsol": 6.2, "LDA": 6.0}, {"member": "25.0 for each 100 of all its sites", "note": "In the relaxation up to 17% of a cell's atoms on sites moved by over 0.6 Å, so the lattice has partly rebuilt itself, and the name says only how it began. A cell changed its shape by 12%, which a film's surroundings might not allow.", "r²SCAN": 11.5, "PBEsol": 10.9, "LDA": 10.6}], "agreement": {"margin": 2.0, "all methods": {"on_each_member's_sign": {"agree": 3, "disagree": 0}, "on_each_pair's_order": {"agree": 3, "disagree": 0}}, "PBEsol against r²SCAN": {"on_each_member's_sign": {"agree": 3, "disagree": 0}, "on_each_pair's_order": {"agree": 3, "disagree": 0}, "mean_difference": -0.3, "mean_absolute_difference_as_percent_of_the_mean_size": 4.2, "mean_absolute_difference_in_changes_between_members_as_percent_of_their_mean_size": 7.4}, "LDA against r²SCAN": {"on_each_member's_sign": {"agree": 3, "disagree": 0}, "on_each_pair's_order": {"agree": 3, "disagree": 0}, "mean_difference": -0.5, "mean_absolute_difference_as_percent_of_the_mean_size": 7.0, "mean_absolute_difference_in_changes_between_members_as_percent_of_their_mean_size": 9.9}}}]}